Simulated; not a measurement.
{"formula": "NaBiMnCl6", "space_group": "P-31c", "property": "orbital make-up of the electronic states", "method": {"name": "r²SCAN+U+rVV10 (U = 1.7 eV on Mn), with Löwdin's projections of the states", "program": "our DFT code", "known_error": "In our tests on eleven compounds of Cr to Ni, VASP's U, which acts on other orbitals than our DFT code's, gave the d states 1 to 9 points more of the valence edge, in one made the lowest empty state another band's, and moved the d states' centre up by up to 0.4 eV and the anion's p down by up to 0.6 in the five where those were compared, while another choice of orbitals often changes a share by 10 to 60% of itself."}, "notes": ["Our DFT code projects the states on free atoms' orbitals, made orthogonal by Löwdin's method, and our own script averages over energy, so counts and shares are approximate.", "A shell's centre is the mean energy of the middle 80% of its filled states, over all its element's atoms, and its marks are the means around their 10% and 90% points. Its count includes its share of the bonds, so a formally empty shell has one too.", "Energies are from the valence-band top, and states are counted down to −12 eV, or −17 for Bi 6s, Bi 6p and Cl 3p. A shell may have gaps between its marks, so its centre is a mean and needn't be a level. Weight in a distant band can pull a mark far out, and the centre too.", "The U lowers the filled states of the shell that it acts on and raises the empty ones, so these figures depend on its size.", "The shares of the highest filled and the lowest empty state are means over any states that are degenerate with them. Those within 0.3 eV can differ, since a flatter band nearby can outweigh that state.", "The rest of the states lies in shells that aren't named, such as most elements' outer s, or in no orbital, as between the atoms. Most metals' empty p shells aren't projected on, so their neighbours' counts and shares take in part of that weight.", "These states are calculated without spin–orbit coupling, which would split Bi 6p.", "The remaining notes are on the crystal's structure and ground state.", "In our tests on five chlorides and bromides, the gap in r²SCAN with a U was up to 1.5 eV too narrow.", "With spin–orbit coupling a gap in r²SCAN+U+rVV10 is usually too narrow, so it needn't be nearer the real one than the gap without.", "r²SCAN+U+rVV10 can choose the wrong magnetic order, or give one to a crystal that really has none."], "caution": "The crystal's structure or ground state is in some doubt; see the notes after the results.", "structure": {"cell": {"a": 6.705, "c": 12.001}, "sites": [["Na", "2b", 0, 0, 0], ["Bi", "2c", "1/3", "2/3", 0.25], ["Mn", "2d", "2/3", "1/3", 0.25], ["Cl", "12i", 0.0203, 0.3602, 0.6277]], "relaxed_in": "r²SCAN+U+rVV10 (U = 1.7 eV on Mn)", "starting_structure": "a calculated one from the Alexandria database"}, "values": {"filled_shells": {"Bi 6s": {"electrons_per_atom": 2.0, "centre_eV": -8.95, "lower_mark_eV": -12.9, "upper_mark_eV": -1.4}, "Bi 6p": {"electrons_per_atom": 1.8, "centre_eV": null, "lower_mark_eV": null, "upper_mark_eV": -2.4}, "Mn 3d": {"electrons_per_atom": 5.2, "centre_eV": -2.46, "lower_mark_eV": -3.8, "upper_mark_eV": -0.2}, "Cl 3p": {"electrons_per_atom": 5.6, "centre_eV": -2.0, "lower_mark_eV": -3.7, "upper_mark_eV": -0.6}}, "shares_within_0.3_eV_of_the_valence_band_top_percent": {"Cl 3p": 64, "Mn 3d": 32, "Bi 6s": 2, "the rest": 2}, "shares_within_0.3_eV_of_the_conduction_band_bottom_percent": {"Bi 6p": 65, "Cl 3p": 23, "Mn 3d": 1, "the rest": 11}, "shares_of_the_highest_filled_state_percent": {"Cl 3p": 63, "Mn 3d": 36, "the rest": 1}, "shares_of_the_lowest_empty_state_percent": {"Bi 6p": 63, "Cl 3p": 20, "the rest": 16}}, "ground_state": {"method": "r²SCAN+U+rVV10", "program": "our DFT code", "energy_above_hull_meV_per_atom": 0, "magnetic_order": "antiferromagnetic", "kind_of_order_is_decided_in_this_method": false}, "notes_on_the_results": {"notes": ["Part of Bi 6p lies far down, among the s bands, which pull its lower mark down to −14.3 eV, and can pull its centre too, which comes out at −4.86 eV, so neither is given as a value.", "The remaining notes are on the crystal's structure and ground state.", "The magnetic order is undecided, since the lowest states are too close to rank with confidence.", "The gap depends on the order: in r²SCAN+U+rVV10 and on the same k-points, another state, with a net moment of 5.0 μB per formula unit, has a gap that is 0.06 eV narrower."]}, "run_times": {"this_property": ["Our DFT code, r²SCAN+U+rVV10 single point with density of states (18 atoms, 75 k-points, 500-point k-mesh for the density of states, spin-polarised): 2.3 min on 16 vCPUs (Intel Xeon)."]}}